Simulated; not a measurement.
{"formula": "Ba2CaReO6", "space_group": "P-1", "property": "relaxed structure and formation energy", "method": {"name": "r²SCAN", "program": "dft", "known_error": "On oxides and halides in our tests, it missed measured formation enthalpies by 0.07 eV per atom and volumes by 1% on average. Its competing phases and elements may have used any of our builds. Put on one zero, their energies agreed within 0.13 meV per atom in nine of ten, but about one magnetic run in fifty ended in another state."}, "notes": ["The values with spin–orbit coupling rest on a further run, with no atom moved and the spins started along c. All the others leave it out.", "The hull is built from a list of measured and predicted phases of these elements, in the same method. Most of those were relaxed by a learned potential and then loosely by DFT, which in a few left the potential's cell as it was.", "In our tests the cohesive energies of 22 transition metals missed by 0.4 eV per atom on average, and a compound carries its elements' errors in proportion.", "A label such as O1 counts that element's sites, in the structure's order.", "The crystal's structure is within 0.1 Å of space group R-3.", "The formation energy is relative to bcc Ba, fcc Ca, hcp Re and O₂ molecules.", "Its gap is called direct or indirect in the zone of the magnetic cell, which is twice as large as the crystal's primitive cell and folds its bands.", "Its two gaps alone don't show whether spin–orbit coupling has inverted the bands.", "The magnetic orders were compared without spin–orbit coupling, which is strong on Re, and can change which is lowest.", "r²SCAN can choose the wrong magnetic order, or give one to a crystal that really has none."], "caution": "Some of these results are doubtful; see the notes after them.", "structure": {"cell": {"a": 5.902, "b": 5.903, "c": 5.905, "alpha": 60.42, "beta": 60.38, "gamma": 60.36}, "sites": [["Ba", "2i", 0.2501, 0.2501, 0.2503], ["Ca", "1a", 0, 0, 0], ["Re", "1h", 0.5, 0.5, 0.5], ["O", "2i", 0.2517, 0.2912, 0.7331], ["O", "2i", 0.2704, 0.7508, 0.7061], ["O", "2i", 0.2903, 0.7276, 0.2528]], "relaxed_in": "r²SCAN", "before_relaxation": {"source": "a measured one from the Crystallography Open Database", "space_group": "I4/m", "cell": {"a": 5.896, "c": 8.375}, "sites": [["Ba", "4d", 0, 0.5, 0.25], ["Ca", "2a", 0, 0, 0], ["Re", "2b", 0, 0, 0.5], ["O", "4e", 0, 0, 0.269], ["O", "8h", 0.243, 0.288, 0]]}}, "values": {"formation_energy_eV_per_atom": -2.78, "energy_above_hull_meV_per_atom": 0, "cohesive_energy_eV_per_atom": 5.85, "band_gap_eV": 0.09, "gap_is_direct": false, "least_direct_gap_eV": 0.22, "density_g_per_cm3": 6.75, "volume_Å3_per_atom": 14.68, "magnetic_order": "antiferromagnetic", "kind_of_order_is_decided_in_this_method": false, "net_moment_μB_per_formula_unit": 0.0, "formation_energy_with_spin_orbit_eV_per_atom": -2.777, "band_gap_with_spin_orbit_eV": 0.05, "dimensions_of_bonding": 3, "is_polar": false, "nearest_neighbours_Å": {"Re–O": 1.92, "Ca–O": 2.28, "Ba–O": 2.84}, "neighbours": {"Ba": "12 O at 2.84 to 3.11 Å [BaO₁₂ cuboctahedron]", "Ca": "6 O at 2.28 Å [CaO₆ octahedron]", "Re": "6 O at 1.92 Å [ReO₆ octahedron]", "O1": "1 Re at 1.92 Å, 1 Ca at 2.28 Å and 4 Ba at 2.86 to 3.09 Å", "O2": "1 Re at 1.92 Å, 1 Ca at 2.28 Å and 4 Ba (1 at 2.84, 2 at 2.96 and 1 at 3.11 Å)", "O3": "1 Re at 1.92 Å, 1 Ca at 2.28 Å and 4 Ba at 2.86 to 3.08 Å"}, "shortest_distances_of_other_pairs_Å": {"Ba–Re": 3.6, "Ba–Ca": 3.61}, "lowest_mixture_of_other_formulas": [{"formula": "Ba11Re4O24", "space_group": "I4_1/a", "share_of_atoms": 0.513, "formation_energy_eV_per_atom": -2.668, "structure_is_by_analogy": true}, {"formula": "Ba3CaRe2O9", "space_group": "Cmcm", "share_of_atoms": 0.276, "formation_energy_eV_per_atom": -2.622, "structure_is_by_analogy": true}, {"formula": "CaO", "space_group": "Fm-3m", "share_of_atoms": 0.111, "formation_energy_eV_per_atom": -3.219, "structure_is_from": "the Materials Project"}, {"formula": "Ca5Re2O12", "space_group": "R-3c", "share_of_atoms": 0.1, "formation_energy_eV_per_atom": -2.693, "structure_is_from": "the Materials Project"}], "energy_above_that_mixture_meV_per_atom": -61}, "measured": ["Measured at an unlisted temperature, in space group Fm-3m: a = 8.371 Å (Yamamura et al., Journal of Solid State Chemistry 179, 605, 2006; COD 1529017). The relaxed volume is 0.1% larger. The relaxed crystal is less symmetric than the measured one: its cell's shape differs by strains of up to 0.6%, and its atoms are displaced by up to 0.14 Å.", "The calculation began from the structure of COD 1529018 (Journal of Solid State Chemistry 179, 605, 2006).", "Measured on Ba2CaReO6 (Fm-3m): volume 14.66 Å³/atom (diffraction)."], "notes_on_the_results": {"notes": ["DFT reaches this structure both by itself and after a learned potential has taken the relaxation's first steps. Its relaxation looked for no distortion of lower symmetry, except any that an order of spins or orbitals brings. A separate calculation of its harmonic phonons, in the same method, gave an imaginary mode. That may mean that the crystal would distort at 0 K, but in a metal or a magnet it can also be only an error of that calculation. These values are for the structure as given.", "The lowest orders lie so close that the rougher and the final runs rank them differently, so the kind of order isn't decided.", "The crystal's relaxation began in space group I4/m with 10 atoms in the primitive cell, and didn't keep that symmetry.", "Through its 12 O, Ba shares faces with 6 Ba, 4 Ca and 4 Re, and corners with 12 Ba. Through its 6 O, Ca shares faces with 8 Ba, and corners with 6 Re. Through its 6 O, Re shares faces with 8 Ba, and corners with 6 Ca.", "Another structure of this formula, a measured one (COD 1529017) in space group Fm-3m, is level with the crystal, and has nearly the same volume.", "Without a U, the gap in r²SCAN of a compound with moments on an open d shell can be several times too narrow."]}, "run_times": {"relaxation_and_ground_state": ["The learned potential PET-MAD, first guess at the structure, which DFT may not use (10 atoms): 14 s on 4 vCPUs (Intel Xeon).", "r²SCAN single point, 9 runs (10 atoms): from 8 s (6×6×6 k-mesh, light settings) to 15 s (5×5×5 k-mesh, spin-polarised, light settings) on 4 vCPUs (AMD EPYC), summing to 1.7 min.", "r²SCAN single point, 5 runs (spin-polarised, light settings): from 9 s (20 atoms, 100 k-points) to 26 s (40 atoms, 64 k-points) on 16 vCPUs (AMD EPYC), summing to 83 s.", "r²SCAN relaxation, 8 runs: from 8 s (10 atoms, 5×5×5 k-mesh, spin-polarised, 5 steps) to 92 s (20 atoms, 160 k-points, spin-polarised, 7 steps) on 16 vCPUs (AMD EPYC), summing to 5.9 min.", "r²SCAN single point with band energies, 4 runs (20 atoms, spin-polarised): from 15 s (60 k-points, bands at 16 k-points) to 93 s (288 k-points, bands at 276 k-points) on 16 vCPUs, summing to 3.6 min.", "r²SCAN+SOC single point with band energies, 2 runs (20 atoms, 60 k-points): 2.8 min (bands at 16 k-points) and 15 min (with a search for the band edges over many further k-points) on 16 vCPUs (AMD EPYC).", "Together these used 7.7 vCPU-hours."]}}